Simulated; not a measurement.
{"formula": "TlGaBr4", "space_group": "P2_1/c", "property": "relaxed structure and formation energy", "method": {"name": "r²SCAN+rVV10", "program": "our DFT code"}, "notes": ["A learned potential took the relaxation's first steps, and DFT finished it. No distortion of lower symmetry was looked for, except any that an order of spins or orbitals brings, so the crystal may be unstable against one.", "The values with spin–orbit coupling rest on a further run, with no atom moved. All the others leave it out. In our tests on six compounds, our DFT code and VASP differed by 0.01 eV per atom on average in the coupling's effect on the formation energy.", "The hull is built from a list of measured and predicted phases of these elements, in the same method. Most of those were relaxed by a learned potential and then loosely by DFT, which in a few left the potential's cell as it was.", "Without spin–orbit coupling, which lowers free atoms of Tl, Pb, Bi and Po, the cohesive energy is too high.", "A label such as Tl1 counts that element's sites, in the structure's order.", "The formation energy is relative to hcp Tl, α-Ga and solid Br₂.", "The relaxed crystal is itself among the listed phases, one from the Materials Project.", "Without spin–orbit coupling, the gap in r²SCAN+rVV10 of a halide of Tl or Pb is typically about 10% too narrow.", "With spin–orbit coupling a gap in r²SCAN+rVV10 is usually too narrow, so it needn't be nearer the real one than the gap without."], "caution": "Some of these results are doubtful; see the notes after them.", "structure": {"cell": {"a": 12.265, "b": 10.747, "c": 12.535, "beta": 108.68}, "sites": [["Tl", "4e", 0.2012, 0.1386, 0.1239], ["Tl", "4e", 0.2924, 0.6492, 0.9808], ["Ga", "4e", 0.0179, 0.1423, 0.79], ["Ga", "4e", 0.4998, 0.578, 0.773], ["Br", "4e", -0.0003, 0.6232, 0.9003], ["Br", "4e", 0.0827, 0.5431, 0.3877], ["Br", "4e", 0.1516, 0.2023, 0.3758], ["Br", "4e", 0.1644, 0.685, 0.6957], ["Br", "4e", 0.3043, 0.0483, 0.6976], ["Br", "4e", 0.3964, 0.5747, 0.5806], ["Br", "4e", 0.4251, 0.0803, 0.3613], ["Br", "4e", 0.4792, 0.737, 0.3609]], "relaxed_in": "r²SCAN+rVV10", "before_relaxation": {"source": "a calculated one from the Materials Project", "space_group": "P2_1/c", "cell": {"a": 12.45, "b": 11.122, "c": 12.799, "beta": 109.08}, "sites": [["Tl", "4e", 0.1975, 0.1367, 0.1234], ["Tl", "4e", 0.2973, 0.6585, 0.9822], ["Ga", "4e", 0.0174, 0.1389, 0.7882], ["Ga", "4e", 0.499, 0.5798, 0.7786], ["Br", "4e", 0.0012, 0.6246, 0.899], ["Br", "4e", 0.0825, 0.5399, 0.3859], ["Br", "4e", 0.1484, 0.2101, 0.3732], ["Br", "4e", 0.1632, 0.6773, 0.6985], ["Br", "4e", 0.3065, 0.0488, 0.684], ["Br", "4e", 0.4013, 0.5742, 0.588], ["Br", "4e", 0.4205, 0.0727, 0.3609], ["Br", "4e", 0.4762, 0.7371, 0.3576]]}}, "values": {"formation_energy_eV_per_atom": -0.996, "energy_above_hull_meV_per_atom": 0, "cohesive_energy_eV_per_atom": 2.88, "band_gap_eV": 3.93, "gap_is_direct": false, "least_direct_gap_eV": 4.01, "density_g_per_cm3": 5.04, "volume_Å3_per_atom": 32.61, "magnetic_order": "none", "formation_energy_with_spin_orbit_eV_per_atom": -0.963, "band_gap_with_spin_orbit_eV": 3.8, "least_direct_gap_with_spin_orbit_eV": 3.88, "dimensions_of_bonding": 3, "is_polar": false, "nearest_neighbours_Å": {"Ga–Br": 2.33, "Tl–Br": 3.31}, "neighbours": {"Tl1": "10 Br at 3.40 to 4.01 Å", "Tl2": "8 Br at 3.31 to 3.95 Å [2 more Br at 4.12 to 4.19 Å]", "Ga1 and Ga2": "4 Br at 2.33 to 2.37 Å [GaBr₄ tetrahedron, angles 106 to 113°]", "Br1, Br2, Br3, Br5 and Br6": "1 Ga at 2.33 to 2.35 Å and 2 Tl at 3.31 to 3.61 Å", "Br4 and Br7": "1 Ga at 2.35 to 2.37 Å and 3 Tl at 3.40 to 3.95 Å", "Br8": "1 Ga at 2.33 Å and 2 Tl at 3.35 and 4.01 Å"}, "lowest_mixture_of_other_formulas": [{"formula": "GaBr3", "space_group": "P2_1/c", "share_of_atoms": 0.667, "formation_energy_eV_per_atom": -0.912, "structure_is_from": "the Materials Project"}, {"formula": "TlBr", "space_group": "Pm-3m", "share_of_atoms": 0.333, "formation_energy_eV_per_atom": -0.954, "structure_is_from": "the Materials Project"}], "energy_above_that_mixture_meV_per_atom": -70}, "notes_on_the_results": {"notes": ["Through its 10 Br, Tl1 shares edges with 3 Tl and 5 Ga, and corners with 6 Tl. Through its 8 Br, Tl2 shares edges with 3 Tl and 3 Ga, and corners with 6 Tl and 2 Ga. Through its 4 Br, each Ga shares edges with 4 Tl, and a corner with 1 Tl.", "Another structure of this formula, in space group P2_1/c too, lies 4 meV per atom above the crystal, which counts as a tie, and its volume is about 2% larger.", "No moments survive from a start with parallel spins.", "The band gap is indirect, from the zone-boundary point k = (0.5, 0, 0) to a point near k = (0, 0.17, 0). At their nearest, the two edges' k-points lie 0.29 Å⁻¹ apart. The least direct gap lies at Γ. Here k is in the reciprocal axes of the conventional cell.", "Its band edges weren't searched for again with spin–orbit coupling, so its gap with that may be too wide."], "on_the_method": {"known_error": "On compounds with a large volume per atom in our tests, it missed measured formation enthalpies by 0.06 eV per atom and volumes by 1.7% on average. Its competing phases and elements may have used any of our builds. Put on one zero, their energies agreed within 0.13 meV per atom in nine of ten, but about one magnetic run in fifty ended in another state."}}, "run_times": {"relaxation_and_ground_state": ["The learned potential PET-MAD, first guess at the structure, which DFT may not use (48 atoms): 13 s on 4 vCPUs (AMD EPYC).", "Our DFT code, r²SCAN+rVV10 single point, 2 runs (48 atoms, 6 k-points): 12 s and 22 s (spin-polarised) on 16 vCPUs (AMD EPYC).", "Our DFT code, r²SCAN+rVV10 relaxation, 2 runs (48 atoms): 26 s (24 k-points, 2 steps) and 31 s (6 k-points, 7 steps) on 16 vCPUs (AMD EPYC).", "Our DFT code, r²SCAN+rVV10 single point with band energies, 3 runs (48 atoms, 8 k-points): from 18 s (bands at 20 k-points) to 41 s (bands at 42 k-points) on 16 vCPUs (AMD EPYC), summing to 77 s.", "Our DFT code, r²SCAN+rVV10+SOC single point with band energies (48 atoms, 6 k-points, bands at 13 k-points): 60 s on 16 vCPUs (AMD EPYC).", "Together these used 62 vCPU-minutes."]}}